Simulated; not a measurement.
{"formula": "SmCdTl", "space_group": "P6_3/mmc", "property": "magnetic ground state among collinear orders", "method": {"name": "r²SCAN", "program": "our DFT code", "known_error": "On metals with no moment on V to Ni or in an f shell in our tests, it told rightly whether a magnet has a net moment or is an antiferromagnet in 4 of 7, gave moments to 7 of 18 that have no magnetic order, and made weak magnets' moments several times too large. Its competing phases and elements may have used one too. Put on one zero, their energies agreed within 0.13 meV per atom in nine of ten, but about one magnetic run in fifty ended in another state."}, "notes": ["The moments are spins alone, and a site's is that within a sphere whose radius is about 0.4 of its atom's shortest bond.", "The values leave out spin–orbit coupling.", "A real form can lie above another if it is made at high pressure or temperature. DFT can also misrank two forms, as r²SCAN puts rutile above anatase, and hcp Co above bcc.", "Sm is calculated as trivalent, with its 4f electrons held in the core, so their moment and levels are left out. Its PAW file is pslibrary's, regenerated with an added f projector that was set by agreement with VASP.", "The ground state's values with spin–orbit coupling are our DFT code's without it, plus the changes that VASP finds in r²SCAN, since our DFT code can't add it with our PAW files that hold 4f electrons in the core."], "caution": "Some of these results are doubtful; see the notes after them.", "structure": {"cell": {"a": 4.934, "c": 7.409}, "sites": [["Sm", "2a", 0, 0, 0], ["Cd", "2c", "1/3", "2/3", 0.25], ["Tl", "2d", "1/3", "2/3", 0.75]], "relaxed_in": "r²SCAN", "starting_structure": "a calculated one from the Materials Project"}, "values": {"magnetic_order_without_4f_moments": "antiferromagnetic", "kind_of_order_is_decided_in_this_method": true, "net_moment_without_4f_moments_μB_per_formula_unit": 0.0, "site_moments_without_4f_moments_μB": {"Sm": [0.14, -0.14]}, "list_of_orders": [{"order": "the ground state's order", "energy_meV_per_magnetic_atom": -7.9}, {"order": "no moments", "energy_meV_per_magnetic_atom": 0}]}, "ground_state": {"method": "r²SCAN", "program": "our DFT code", "energy_above_hull_meV_per_atom": 58}, "notes_on_the_results": {"notes": ["By their coarse meshes of k-points, the list's energies can be several meV off.", "Its only moments lie outside the 4f shells of Sm. The real crystal's order would be set by the 4f moments, which are left out.", "The crystal lies 58 meV per atom above another structure of this formula, one from OQMD in space group P6_3mc.", "Spins are parallel out to 3.70 Å, and opposed in 2/3 of the Sm–Sm pairs at 4.93 Å and in 2/3 at 6.17 Å. The spins form alternating (100) layers, 4.3 Å apart. Only some starts reach its moments, and DFT often gives such a metal moments that the real one lacks, so this one's may not be real.", "This is the lowest state found from eight collinear starts. The list's distances and energies, per Sm, are from rougher runs with fewer k-points, on the structure relaxed from parallel spins. With the two compared states relaxed and with the full k-points, this state lies 6.9 meV per Sm below the state without moments."]}}